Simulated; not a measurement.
{"formula": "GaAl3Sb4", "space_group": "P-43m", "property": "barrier to an ion's migration", "of": {"ion": "Al", "charge": 3, "mechanism": "interstitial", "path": "the easiest"}, "method": {"name": "r²SCAN+rVV10 in a supercell, on paths from nudged elastic bands in the learned potential PET-MAD", "program": "The DFT code, with UPET 0.3.1 and ASE 3.30 for the paths", "known_error": "For insulators' own interstitials we have compared only four barriers with measurements, and plain r²SCAN was 0.2 to 0.4 eV too low for F in three fluorites, and 0.06 for Ag in AgBr."}, "notes": ["The values leave out spin–orbit coupling.", "The remaining notes are on the crystal's structure and ground state.", "Without spin–orbit coupling, a narrow gap in r²SCAN+rVV10 of a compound of Sb, Te, Hg or Tl can be too wide as well as too narrow.", "With spin–orbit coupling a gap in r²SCAN+rVV10 is usually too narrow, so it needn't be nearer the real one than the gap without."], "caution": "Some of these results are doubtful; see the notes after them.", "structure": {"cell": {"a": 6.146}, "sites": [["Ga", "1a", 0, 0, 0], ["Al", "3c", 0, 0.5, 0.5], ["Sb", "4e", 0.2494, 0.2494, 0.2494]], "relaxed_in": "r²SCAN+rVV10", "starting_structure": "an ordered model of a disordered alloy, made by putting other elements into a structure from the Materials Project or the Crystallography Open Database and relaxing it with the learned potential PET-OMat"}, "values": {"barrier_eV": null}, "ground_state": {"method": "r²SCAN+rVV10", "program": "dft", "energy_above_hull_meV_per_atom": 2, "magnetic_order": "none"}, "notes_on_the_results": {"notes": ["No barrier is given, since with the charge of Al as a simple ion, the supercell of one of the interstitial's forms has no gap left, so either that isn't its charge or the supercell is too small.", "The search ran in the learned potential PET-MAD, in a supercell of 64 atoms that repeats every 12.3 Å, with the crystal's lattice held. The interstitial is made by adding Al³⁺, against a uniform background charge. A real interstitial may take a lower charge than that.", "As the potential relaxes it in this supercell, without DFT, the interstitial can rest in several forms. Form A is at (0.24, 0.24, 0.76), with 1 Ga at 2.75 Å and 3 Al at 2.76 Å. Form B, which is as low, is at (0.50, 0.50, 0.50), with 4 Sb at 2.74 Å and 6 Al at 3.13 Å. Form C, which is 0.21 eV higher, is at (0.00, 0.00, 0.50), with 4 Sb at 2.72 Å, 4 Al at 3.14 Å and 2 Ga at 3.19 Å. In r²SCAN+rVV10, form B is the lowest, and form A is 0.32 eV higher.", "Energies are counted from the interstitial's lowest form, and the potential's values, in the same supercell, are in brackets. Those, and the lengths of the hops, come from structures that the potential relaxed and DFT didn't. The interstitial's hop calculated in r²SCAN+rVV10 is one from form A to form C, of 2.63 Å along ⟨111⟩, with its saddle at 0.74 eV (0.85).", "The potential's own energies, on structures that it relaxed and DFT didn't, give 0.85 eV in this supercell. Taken as they stand, DFT's give a path in all three directions at 0.74 eV. That figure fails a check, so it may be far off, and doesn't count as a value.", "In the supercell the potential has 0.85 eV for the saddle that limits its own easiest path, and on the same structures, with no atom moved, a second potential, PET-OMat, has 1.11 eV."]}, "run_times": {"this_property": ["The learned potential PET-MAD, relaxations and nudged elastic bands for an interstitial's hops (65 atoms, at least 4 paths, minima and saddles relaxed again with 257 atoms): 1.8 min on 16 vCPUs (AMD EPYC).", "The learned potential PET-MAD, finite-difference Hessian to precondition DFT's steps, 3 runs (65 atoms): 41 to 43 s each on 4 vCPUs (Intel Xeon), summing to 2.1 min.", "r²SCAN+rVV10 single point, 4 runs (65 atoms, 4 k-points, charged cell): 11 to 18 s each on 16 vCPUs (AMD EPYC), summing to 60 s.", "r²SCAN+rVV10 single point, 2 runs (65 atoms, 4 k-points, charged cell): 30 to 31 s each on 4 vCPUs (AMD EPYC).", "Together these used 58 vCPU-minutes."]}}